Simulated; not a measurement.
{"series": "Responses to fields and strains: HfO2 with 2n Fe on cation sites and n anion vacancies, in a cell of 32 formula units, stress-free", "what_changes": "the number n", "about": "These values are gathered from the members' own records, and the series may have further members that aren't given here. A pair of members is compared in the methods that have both. The methods disagree on it if two put it in opposite orders, each by more than any stated margin, and it's otherwise too close to tell if one is within that margin. Signs are counted likewise. A percentage is null where the mean size is within the margin. Agreement between methods doesn't show that they're right.", "quantities": [{"quantity": "the polar phase's mean static permittivity", "methods_and_checks": ["DFT, for one domain at 0 K, from structures that the learned potential PET-MAD proposed. Each functional has its own relaxations. Against measurements, the static permittivity of stress-free cells in r²SCAN+rVV10 had errors of −31 to +145% (8 values) in HfO2 and its alloys and −11 to +27% (6 values) in ZrO2 and its alloys."], "members": [{"member": "n = 0 (Hf32O64)", "r²SCAN+rVV10": 20.9, "r²SCAN": 21.6, "PBEsol": 22.3, "LDA": 21.1, "HSE06": 20.8}, {"member": "n = 1 (Hf30Fe2O63)", "r²SCAN+rVV10": 22.0, "r²SCAN": 22.7, "PBEsol": 23.9, "LDA": 22.7, "HSE06": 21.6}, {"member": "n = 2 (Hf28Fe4O62)", "note": "Its own record lists a doubt. In PBEsol the polar phase's gap is under 0.6 eV, where a functional's error in the gap can weigh heavily on the responses.", "r²SCAN+rVV10": 23.1, "r²SCAN": 23.5, "PBEsol": 25.1, "HSE06": 22.4}, {"member": "n = 3 (Hf26Fe6O61)", "note": "Its own record lists a doubt. In PBEsol the polar phase's gap is under 0.6 eV, where a functional's error in the gap can weigh heavily on the responses.", "r²SCAN+rVV10": 23.9, "r²SCAN": 24.1, "PBEsol": 25.8, "HSE06": 23.0}], "agreement": {"margin": 0.2, "all methods": {"on_each_member's_sign": {"agree": 4, "disagree": 0}, "on_each_pair's_order": {"agree": 6, "disagree": 0}}, "r²SCAN against r²SCAN+rVV10": {"on_each_member's_sign": {"agree": 4, "disagree": 0}, "on_each_pair's_order": {"agree": 6, "disagree": 0}, "mean_difference": 0.5, "mean_absolute_difference_as_percent_of_the_mean_size": 2.2, "mean_absolute_difference_in_changes_between_members_as_percent_of_their_mean_size": 17.8}, "PBEsol against r²SCAN+rVV10": {"on_each_member's_sign": {"agree": 4, "disagree": 0}, "on_each_pair's_order": {"agree": 6, "disagree": 0}, "mean_difference": 1.8, "mean_absolute_difference_as_percent_of_the_mean_size": 8.0, "mean_absolute_difference_in_changes_between_members_as_percent_of_their_mean_size": 17.8}, "HSE06 against r²SCAN+rVV10": {"on_each_member's_sign": {"agree": 4, "disagree": 0}, "on_each_pair's_order": {"agree": 6, "disagree": 0}, "mean_difference": -0.525, "mean_absolute_difference_as_percent_of_the_mean_size": 2.3, "mean_absolute_difference_in_changes_between_members_as_percent_of_their_mean_size": 26.7}, "LDA against r²SCAN+rVV10": {"on_each_member's_sign": {"agree": 2, "disagree": 0}, "on_each_pair's_order": {"agree": 1, "disagree": 0}, "mean_difference": 0.45, "mean_absolute_difference_as_percent_of_the_mean_size": 2.1, "mean_absolute_difference_in_changes_between_members_as_percent_of_their_mean_size": 45.5}}}, {"quantity": "the polar phase's e33, in C/m²", "methods_and_checks": ["DFT, for one domain at 0 K, from structures that the learned potential PET-MAD proposed. Each functional has its own relaxations. Signs are for an axis along the polarisation, as counted from the fluorite structure. This quantity wasn't checked against measurements in HfO2 or ZrO2."], "members": [{"member": "n = 0 (Hf32O64)", "r²SCAN+rVV10": -1.4, "r²SCAN": -1.27, "PBEsol": -1.34, "LDA": -1.47, "HSE06": -1.3}, {"member": "n = 1 (Hf30Fe2O63)", "r²SCAN+rVV10": -1.61, "r²SCAN": -1.56, "PBEsol": -1.64, "LDA": -1.69}, {"member": "n = 2 (Hf28Fe4O62)", "note": "Its own record lists a doubt. In PBEsol the polar phase's gap is under 0.6 eV, where a functional's error in the gap can weigh heavily on the responses.", "r²SCAN": -1.24, "PBEsol": -1.22, "HSE06": -1.34}, {"member": "n = 3 (Hf26Fe6O61)", "note": "Its own record lists a doubt. In PBEsol the polar phase's gap is under 0.6 eV, where a functional's error in the gap can weigh heavily on the responses.", "r²SCAN": -1.38, "PBEsol": -1.38, "HSE06": -1.33}]}, {"quantity": "the polar phase's d33 with its plane clamped, in pm/V", "methods_and_checks": ["DFT, for one domain at 0 K, from structures that the learned potential PET-MAD proposed. Each functional has its own relaxations. Signs are for an axis along the polarisation, as counted from the fluorite structure. This quantity wasn't checked against measurements in HfO2 or ZrO2."], "members": [{"member": "n = 0 (Hf32O64)", "r²SCAN+rVV10": -3.42, "r²SCAN": -3.1, "PBEsol": -3.42, "LDA": -3.64, "HSE06": -3.11}, {"member": "n = 1 (Hf30Fe2O63)", "r²SCAN+rVV10": -4.15, "r²SCAN": -4.07, "PBEsol": -4.49, "LDA": -4.37, "HSE06": -3.9}, {"member": "n = 2 (Hf28Fe4O62)", "note": "Its own record lists a doubt. In PBEsol the polar phase's gap is under 0.6 eV, where a functional's error in the gap can weigh heavily on the responses.", "r²SCAN": -3.34, "PBEsol": -3.47, "HSE06": -3.6}, {"member": "n = 3 (Hf26Fe6O61)", "note": "Its own record lists a doubt. In PBEsol the polar phase's gap is under 0.6 eV, where a functional's error in the gap can weigh heavily on the responses.", "r²SCAN": -4.19, "PBEsol": -4.49, "HSE06": -3.99}]}, {"quantity": "the tetragonal phase's mean static permittivity", "methods_and_checks": ["DFT, for one domain at 0 K, from structures that the learned potential PET-MAD proposed. Each functional has its own relaxations. Against measurements, the static permittivity of stress-free cells in r²SCAN+rVV10 had errors of −31 to +145% (8 values) in HfO2 and its alloys and −11 to +27% (6 values) in ZrO2 and its alloys."], "members": [{"member": "n = 0 (Hf32O64)", "r²SCAN+rVV10": 79.6, "r²SCAN": 122.1, "PBEsol": 85.4, "LDA": 56.2, "HSE06": 81.3}, {"member": "n = 1 (Hf30Fe2O63)", "note": "In every method the tetragonal cell has distorted with the cell's own period, and only 34 to 42% of the Hf and Zr that could have eight bonds keep them. That can halve its permittivity.", "r²SCAN+rVV10": 30.9, "r²SCAN": 31.6, "PBEsol": 32.3, "LDA": 31.9, "HSE06": 29.7}, {"member": "n = 2 (Hf28Fe4O62)", "note": "In every method the tetragonal cell has distorted with the cell's own period, and only 29 to 33% of the Hf and Zr that could have eight bonds keep them. That can halve its permittivity. In LDA the tetragonal phase's gap is under 0.6 eV, where a functional's error in the gap can weigh heavily on the responses.", "r²SCAN+rVV10": 25.5, "r²SCAN": 26.5, "PBEsol": 27.8, "LDA": 26.3, "HSE06": 25.6}, {"member": "n = 3 (Hf26Fe6O61)", "note": "In every method the tetragonal cell has distorted with the cell's own period, and only 37 to 43% of the Hf and Zr that could have eight bonds keep them. That can halve its permittivity. In PBEsol the tetragonal phase's gap is under 0.6 eV, where a functional's error in the gap can weigh heavily on the responses.", "r²SCAN+rVV10": 29.0, "r²SCAN": 39.9, "PBEsol": 34.8, "HSE06": 27.8}], "agreement": {"margin": 0.6, "all methods": {"on_each_member's_sign": {"agree": 4, "disagree": 0}, "on_each_pair's_order": {"agree": 5, "disagree": 1}}, "r²SCAN against r²SCAN+rVV10": {"on_each_member's_sign": {"agree": 4, "disagree": 0}, "on_each_pair's_order": {"agree": 5, "disagree": 1}, "mean_difference": 13.8, "mean_absolute_difference_as_percent_of_the_mean_size": 33.4, "mean_absolute_difference_in_changes_between_members_as_percent_of_their_mean_size": 82.4}, "PBEsol against r²SCAN+rVV10": {"on_each_member's_sign": {"agree": 4, "disagree": 0}, "on_each_pair's_order": {"agree": 5, "disagree": 1}, "mean_difference": 3.83, "mean_absolute_difference_as_percent_of_the_mean_size": 9.3, "mean_absolute_difference_in_changes_between_members_as_percent_of_their_mean_size": 10.2}, "HSE06 against r²SCAN+rVV10": {"on_each_member's_sign": {"agree": 4, "disagree": 0}, "on_each_pair's_order": {"agree": 6, "disagree": 0}, "mean_difference": -0.15, "mean_absolute_difference_as_percent_of_the_mean_size": 2.5, "mean_absolute_difference_in_changes_between_members_as_percent_of_their_mean_size": 6.1}, "LDA against r²SCAN+rVV10": {"on_each_member's_sign": {"agree": 3, "disagree": 0}, "on_each_pair's_order": {"agree": 3, "disagree": 0}, "mean_difference": -7.2, "mean_absolute_difference_as_percent_of_the_mean_size": 18.5, "mean_absolute_difference_in_changes_between_members_as_percent_of_their_mean_size": 45.1}}}, {"quantity": "the monoclinic phase's mean static permittivity", "methods_and_checks": ["DFT, for one domain at 0 K, from structures that the learned potential PET-MAD proposed. Each functional has its own relaxations. Against measurements, the static permittivity of stress-free cells in r²SCAN+rVV10 had errors of −31 to +145% (8 values) in HfO2 and its alloys and −11 to +27% (6 values) in ZrO2 and its alloys."], "members": [{"member": "n = 0 (Hf32O64)", "r²SCAN+rVV10": 17.3, "r²SCAN": 17.6, "PBEsol": 18.2, "LDA": 17.5, "HSE06": 17.0}, {"member": "n = 1 (Hf30Fe2O63)", "r²SCAN+rVV10": 17.6, "r²SCAN": 18.0, "PBEsol": 18.8, "LDA": 18.1, "HSE06": 17.3}, {"member": "n = 2 (Hf28Fe4O62)", "note": "Its own record lists a doubt. In LDA the monoclinic phase's gap is under 0.6 eV, where a functional's error in the gap can weigh heavily on the responses.", "r²SCAN+rVV10": 17.7, "r²SCAN": 18.1, "PBEsol": 19.2, "LDA": 18.4, "HSE06": 17.2}, {"member": "n = 3 (Hf26Fe6O61)", "note": "Its own record lists a doubt. In PBEsol the monoclinic phase's gap is under 0.6 eV, where a functional's error in the gap can weigh heavily on the responses. In the monoclinic phase the DFT code warned of lower_energy_magnetic_state.", "r²SCAN+rVV10": 18.0, "r²SCAN": 18.2, "PBEsol": 19.4, "HSE06": 17.3}], "agreement": {"margin": 0.2, "all methods": {"on_each_member's_sign": {"agree": 4, "disagree": 0}, "on_each_pair's_order": {"agree": 2, "disagree": 0, "too_close_to_tell": 4}}, "r²SCAN against r²SCAN+rVV10": {"on_each_member's_sign": {"agree": 4, "disagree": 0}, "on_each_pair's_order": {"agree": 3, "disagree": 0, "too_close_to_tell": 3}, "mean_difference": 0.325, "mean_absolute_difference_as_percent_of_the_mean_size": 1.8, "mean_absolute_difference_in_changes_between_members_as_percent_of_their_mean_size": 31.8}, "PBEsol against r²SCAN+rVV10": {"on_each_member's_sign": {"agree": 4, "disagree": 0}, "on_each_pair's_order": {"agree": 4, "disagree": 0, "too_close_to_tell": 2}, "mean_difference": 1.25, "mean_absolute_difference_as_percent_of_the_mean_size": 7.1, "mean_absolute_difference_in_changes_between_members_as_percent_of_their_mean_size": 90.9}, "HSE06 against r²SCAN+rVV10": {"on_each_member's_sign": {"agree": 4, "disagree": 0}, "on_each_pair's_order": {"agree": 2, "disagree": 0, "too_close_to_tell": 4}, "mean_difference": -0.45, "mean_absolute_difference_as_percent_of_the_mean_size": 2.5, "mean_absolute_difference_in_changes_between_members_as_percent_of_their_mean_size": 63.6}, "LDA against r²SCAN+rVV10": {"on_each_member's_sign": {"agree": 3, "disagree": 0}, "on_each_pair's_order": {"agree": 2, "disagree": 0, "too_close_to_tell": 1}, "mean_difference": 0.467, "mean_absolute_difference_as_percent_of_the_mean_size": 2.7, "mean_absolute_difference_in_changes_between_members_as_percent_of_their_mean_size": 125.0}}}]}